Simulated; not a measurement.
{"formula": "C8H8Cl2N4Zn", "space_group": "Ccce", "property": "spin–orbit splittings at the band edges", "method": {"name": "r²SCAN with spin–orbit coupling", "program": "dft", "known_error": "In our tests on 11 semiconductors with no atom heavier than tellurium, r²SCAN's split-off energies were typically 5% under the measured ones (in Carrier and Wei, arXiv:cond-mat/0403409), while its gaps are usually too narrow, and its spin splittings have had only one test against measurement (Sakano et al., arXiv:1205.3005)."}, "notes": ["The bands, and so the gap, were made self-consistent with spin–orbit coupling, with no atom moved.", "The crystal has an inversion, which with time reversal keeps every level twofold, so no band's spins are split.", "The remaining notes are on the crystal's structure and ground state.", "The gap in r²SCAN+rVV10 is typically 20 to 30% too narrow, by our tests."], "values": {"r²SCAN_gap_without_the_coupling_eV": 2.5, "r²SCAN_gap_with_the_coupling_eV": 2.5, "valence_top_at": "Γ", "conduction_bottom_at": "Γ", "valence_spin_splitting_meV": 0, "valence_spin_splitting_coefficient_α_eV_Å": 0, "conduction_spin_splitting_meV": 0, "conduction_spin_splitting_coefficient_α_eV_Å": 0}, "structure": {"origin_choice": 2, "cell": {"a": 10.051, "b": 10.456, "c": 10.112}, "sites": [["Zn", "4a", 0, 0.25, 0.25], ["C", "16i", 0.1456, 0.171, 0.5069], ["C", "16i", 0.2423, 0.1724, 0.6047], ["N", "16i", 0.1536, 0.2487, 0.4026], ["H", "16i", 0.0616, 0.1065, 0.5127], ["H", "16i", 0.2354, 0.1096, 0.6895], ["Cl", "8f", 0, 0.0182, 0.25]], "relaxed_in": "r²SCAN+rVV10", "starting_structure": "a measured one from the Crystallography Open Database"}, "ground_state": {"method": "r²SCAN+rVV10", "program": "dft", "energy_above_hull_meV_per_atom": 248, "magnetic_order": "none"}, "notes_on_the_results": {"notes": ["Without the coupling, neither edge is a threefold level that lies clear of the other bands, so no split-off energy is given."]}, "run_times": {"this_property": ["r²SCAN single point (46 atoms, 32 k-points): 21 s on 4 vCPUs (AMD EPYC).", "r²SCAN single point (46 atoms, 72 k-points): 9 s on 16 vCPUs (AMD EPYC).", "r²SCAN single point with band energies, 2 runs (46 atoms, 32 k-points): 9 s (bands at 4 k-points) and 12 s (bands at 42 k-points) on 16 vCPUs (AMD EPYC).", "r²SCAN+SOC single point with band energies (46 atoms, 32 k-points, with a search for the band edges over many further k-points): 27 s on 16 vCPUs (AMD EPYC).", "Together these used 17 vCPU-minutes."]}}